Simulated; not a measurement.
{"formula": "Te2Se", "space_group": "Cmcm", "property": "relaxed structure and formation energy", "method": {"name": "r²SCAN+rVV10", "program": "dft"}, "notes": ["A learned potential took the relaxation's first steps, and DFT finished it. No distortion of lower symmetry was looked for, except any that an order of spins or orbitals brings, so the crystal may be unstable against one.", "The values with spin–orbit coupling rest on a further run, with no atom moved. All the others leave it out.", "The hull is built from a list of measured and predicted phases of these elements, in the same method. Most of those were relaxed by a learned potential and then loosely by DFT, which in a few left the potential's cell as it was.", "The states at the Fermi level are averaged over about 0.1 eV.", "A label such as Te1 counts that element's sites, in the structure's order.", "The formation energy is relative to trigonal Te and trigonal Se."], "values": {"formation_energy_eV_per_atom": 0.07, "energy_above_hull_meV_per_atom": 89, "cohesive_energy_eV_per_atom": 2.5, "band_gap_eV": 0.0, "states_at_fermi_level_per_eV_per_atom": 0.6, "unenhanced_sommerfeld_coefficient_mJ_per_K2_per_mol_of_atoms": 1.4, "density_g_per_cm3": 5.61, "volume_Å3_per_atom": 32.99, "magnetic_order": "none", "formation_energy_with_spin_orbit_eV_per_atom": 0.068, "band_gap_with_spin_orbit_eV": 0.0, "states_at_fermi_level_with_spin_orbit_per_eV_per_atom": 0.6, "dimensions_of_bonding": 3, "is_polar": false, "nearest_neighbours_Å": {"Te–Se": 2.81}, "neighbours": {"Te1": "2 Se at 2.81 Å and 2 Te at 2.99 Å", "Te2": "2 Se at 2.84 Å and 2 Te at 2.99 Å", "Se": "4 Te (2 at 2.81 and 2 at 2.84 Å)"}, "lowest_mixture_of_other_formulas": [{"formula": "TeSe", "space_group": "P1", "share_of_atoms": 0.667, "formation_energy_eV_per_atom": -0.015, "structure_is_from": "the Materials Project"}, {"formula": "Te", "share_of_atoms": 0.333}], "energy_above_that_mixture_meV_per_atom": 80}, "structure": {"cell": {"a": 5.662, "b": 8.681, "c": 8.054}, "sites": [["Te", "4a", 0, 0, 0], ["Te", "4c", 0, 0.254, 0.25], ["Se", "4c", 0, 0.7746, 0.25]], "relaxed_in": "r²SCAN+rVV10", "before_relaxation": {"source": "a calculated one from the Alexandria database", "space_group": "Cmcm", "cell": {"a": 5.751, "b": 8.984, "c": 8.12}, "sites": [["Te", "4a", 0, 0, 0], ["Te", "4c", 0, 0.2472, 0.25], ["Se", "4c", 0, 0.7804, 0.25]]}}, "notes_on_the_results": {"notes": ["The crystal lies 89 meV per atom above another structure of this formula, one from our own calculations in space group C2, whose strongest bonds, judged by their lengths, form chains. That structure has a formation energy of −0.019 eV per atom and 31.6 Å³ per atom, and is listed with 3 atoms in its primitive cell. On its own mesh of k-points, that structure's gap is 0.8 eV in r²SCAN+rVV10 (a full calculation, which looks between those k-points, may find it up to 1 eV narrower, or closed).", "No moments survive from a start with parallel spins. The first, coarse run had moments, which died in the relaxation."], "on_the_method": {"known_error": "On compounds with a large volume per atom in our tests, it missed measured formation enthalpies by 0.06 eV per atom and volumes by 1.7% on average. Its competing phases and elements may have used any of our builds. Put on one zero, their energies agreed within 0.13 meV per atom in nine of ten, but about one magnetic run in fifty ended in another state."}}, "run_times": {"relaxation_and_ground_state": ["The learned potential PET-MAD, first guess at the structure, which DFT may not use (6 atoms): 10 s on 4 vCPUs (Intel Xeon).", "r²SCAN+rVV10 single point, 4 runs (6 atoms): from 10 s (180 k-points, light settings) to 20 s (500 k-points) on 4 vCPUs (AMD EPYC), summing to 56 s.", "r²SCAN+rVV10 relaxation, 2 runs (6 atoms, 180 k-points, spin-polarised, 7 steps): 14 to 17 s each on 16 vCPUs (AMD EPYC).", "r²SCAN+rVV10 single point with band energies (6 atoms, 240 k-points, bands at 208 k-points): 13 s on 16 vCPUs (AMD EPYC).", "r²SCAN+rVV10 single point with density of states (6 atoms, 108 k-points, 864-point k-mesh for the density of states): 10 s on 16 vCPUs (AMD EPYC).", "r²SCAN+rVV10+SOC single point with density of states (6 atoms, 108 k-points, 864-point k-mesh for the density of states): 14 s on 16 vCPUs (AMD EPYC).", "Together these used 23 vCPU-minutes."]}}